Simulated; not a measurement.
{"formula": "Tl4V2O7", "space_group": "P-3m1", "property": "spin–orbit splittings at the band edges", "method": {"name": "r²SCAN with spin–orbit coupling", "program": "dft", "known_error": "In our tests on 11 semiconductors with no atom heavier than tellurium, r²SCAN's split-off energies were typically 5% under the measured ones (in Carrier and Wei, arXiv:cond-mat/0403409), while its gaps are usually too narrow, and its spin splittings have had only one test against measurement (Sakano et al., arXiv:1205.3005)."}, "notes": ["The bands, and so the gap, were made self-consistent with spin–orbit coupling, with no atom moved.", "The crystal has an inversion, which with time reversal keeps every level twofold, so no band's spins are split.", "The remaining notes are on the crystal's structure and ground state.", "In our tests on thirteen oxides of pentavalent V, the gap in r²SCAN was from 13% narrower than the measured one to 30% wider, and more often wider.", "With spin–orbit coupling a gap in r²SCAN is usually too narrow, so it needn't be nearer the real one than the gap without."], "structure": {"cell": {"a": 5.955, "c": 7.734}, "sites": [["Tl", "2d", "1/3", "2/3", 0.0873], ["Tl", "2d", "1/3", "2/3", 0.5778], ["V", "2c", 0, 0, 0.2327], ["O", "1a", 0, 0, 0], ["O", "6i", 0.1556, 0.8444, 0.3014]], "relaxed_in": "r²SCAN", "starting_structure": "a measured one from the Crystallography Open Database"}, "values": {"r²SCAN_gap_without_the_coupling_eV": 2.66, "r²SCAN_gap_with_the_coupling_eV": 2.48, "valence_top_at": "Γ", "conduction_bottom_at": "A", "valence_spin_splitting_meV": 0, "valence_spin_splitting_coefficient_α_eV_Å": 0, "conduction_spin_splitting_meV": 0, "conduction_spin_splitting_coefficient_α_eV_Å": 0}, "ground_state": {"method": "r²SCAN", "program": "dft", "energy_above_hull_meV_per_atom": 0, "magnetic_order": "none"}, "notes_on_the_results": {"notes": ["Without the coupling, neither edge is a threefold level that lies clear of the other bands, so no split-off energy is given."]}, "run_times": {"this_property": ["r²SCAN+SOC single point with band energies (13 atoms, 36 k-points, with a search for the band edges over many further k-points): 11 s on 16 vCPUs (AMD EPYC)."]}}